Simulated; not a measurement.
{"formula": "SrCaLa2Co", "space_group": "P4/mmm", "property": "Bader charges", "method": {"name": "r²SCAN, with Bader's analysis of the density", "program": "our DFT code", "known_error": "In our tests on over 100 crystals, our DFT code's and VASP's mean charges of an element differed by 0.01 e in the median, and by about 0.3 e at most, in perchlorates, where our DFT code's match a calculation with all the electrons."}, "notes": ["A Bader charge is not an oxidation state: in a salt it's usually smaller, and in an alloy it also counts how the atoms share the space.", "Our own script averages the atoms' charges, and gives any maximum of the density on a bond between two like atoms of a non-metal or metalloid to those atoms.", "Electrons between the atoms, as in an electride, count as an atom's unless the density has a maximum there.", "The remaining notes are on the crystal's structure and ground state.", "r²SCAN puts the magnetic metals Cr, Fe and Co too low in energy beside many of their compounds, so one that has been made can seem unstable, most of all where that element is among its competing phases."], "values": {"mean_charges_e": {"Sr": 1.08, "Ca": 0.05, "La": 0.33, "Co": -1.79}, "mean_basin_volumes_Å3": {"Sr": 25.7, "Ca": 41.6, "La": 41.0, "Co": 31.9}}, "structure": {"cell": {"a": 5.383, "c": 6.254}, "sites": [["Sr", "1a", 0, 0, 0], ["Ca", "1c", 0.5, 0.5, 0], ["La", "2e", 0, 0.5, 0.5], ["Co", "1b", 0, 0, 0.5]], "relaxed_in": "r²SCAN", "starting_structure": "a calculated one from the Alexandria database"}, "ground_state": {"method": "r²SCAN", "program": "our DFT code", "energy_above_hull_meV_per_atom": 124, "magnetic_order": "none"}, "run_times": {"this_property": ["Our DFT code, r²SCAN single point with Bader charges (5 atoms, 490 k-points): 29 s on 4 vCPUs (Intel Xeon)."]}}